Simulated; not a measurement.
{"formula": "CeIrIn2", "space_group": "Cmcm", "property": "Mössbauer parameters", "of": {"nucleus": "193Ir"}, "method": {"name": "r²SCAN", "program": "our DFT code", "known_error": "In our tests its isomer shifts missed 7 measured ones by 0.12 mm/s on average, of a range of 2.5, but none was in an alloy."}, "notes": ["The parameters are for atoms at rest. They are calculated with harder PAW data than usual. Velocities are for the γ ray of 73 keV. The splitting has the sign of eQVzz, for the ground level's tabulated quadrupole moment Q of +751 mb (Stone, IAEA, INDC(NDS)-0833, 2021).", "The hyperfine field rests on the calculated magnetic order, leaves out its orbital and dipolar parts, which can be as large, and isn't given as a value. It has hardly been tested at this nucleus, and may be several times off.", "The isomer shift is against Ir metal, from the density at the nucleus by a straight line that is fitted to the measured shifts of 7 sites. So few sites make the known error itself unsure, and five of them are complex ions, which we calculated in salts of our own choice. We have compared this nucleus's splitting with measurement in only one oxide, where they agreed.", "Spin–orbit coupling is left out, which can move the gradients at and beside Ce, Ir and In. In our tests it moved some heavy elements' by next to nothing, and Bi's in Bi₂Se₃ by over half.", "The gradients are those of the magnetic state, whose order, uneven filling of the orbitals or slight distortion can give a site a gradient or an asymmetry that the structure's symmetry forbids.", "In our repeats, our DFT code's and VASP's largest splittings of this nucleus differed by over a quarter in 8 of 34 crystals.", "The remaining notes are on the crystal's structure and ground state.", "r²SCAN leaves the 4f electron of trivalent Ce at the Fermi level, which can make an insulator a metal. A partly filled 4f shell has several states in r²SCAN, and a calculation can end in one that is up to 0.1 eV per atom above the lowest.", "r²SCAN can give a metal moments that are too large, or that the real one lacks, and can choose the wrong order."], "caution": "The crystal's structure or ground state is in some doubt; see the notes after the results.", "values": {"sites": {"Ir": {"isomer_shift_mm_per_s": 0.41, "contact_hyperfine_field_T": null}}}, "structure": {"cell": {"a": 4.443, "b": 10.134, "c": 8.119}, "sites": [["Ce", "4c", 0, 0.0653, 0.25], ["Ir", "4c", 0, 0.7866, 0.25], ["In", "8f", 0, 0.3522, 0.0511]], "relaxed_in": "r²SCAN", "starting_structure": "a calculated one from the Materials Project"}, "ground_state": {"method": "r²SCAN", "program": "our DFT code", "energy_above_hull_meV_per_atom": 2, "magnetic_order": "ferromagnetic", "kind_of_order_is_decided_in_this_method": false}, "notes_on_the_results": {"notes": ["At Ir the calculation gives a contact hyperfine field of −8.1 T, counted as positive along the crystal's net spin moment.", "By Löwdin's projections, Ir's d orbitals hold 8.16 electrons, and dxy + dx²−y² − (dxz + dyz)/2 − dz² is −0.01, with z along the axis of Vzz. These counts move charge from anions to cations, so they compare only between sites with like neighbours, and to about 0.03 electron. A positive imbalance makes Vzz more positive, but uneven p orbitals, which aren't counted, often outweigh it.", "The remaining notes are on the crystal's structure and ground state.", "The magnetic order is undecided, since the runs disagree on how the lowest states rank."]}, "run_times": {"this_property": ["Our DFT code, r²SCAN single point with electric field gradients, 2 runs (8 atoms, spin-polarised, 800 eV cutoff): 7.4 min (1,024 k-points) and 15 min (2,240 k-points) on 16 vCPUs (AMD EPYC).", "Our DFT code, r²SCAN single point (8 atoms, 480 k-points, spin-polarised): 75 s on 16 vCPUs (AMD EPYC).", "Together these used 6.2 vCPU-hours."]}}